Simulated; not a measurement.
{"formula": "MgRu4Si3", "space_group": "P4/mmm", "property": "relaxed structure and formation energy", "method": {"name": "r²SCAN", "program": "dft", "known_error": "On alloys and other crystals with few anions or none in our tests, it missed measured formation enthalpies by 0.05 eV per atom and volumes by 1.5% on average. Its competing phases and elements may have used any of our builds. Put on one zero, their energies agreed within 0.13 meV per atom in nine of ten, but about one magnetic run in fifty ended in another state."}, "notes": ["A learned potential took the relaxation's first steps, and DFT finished it. No distortion of lower symmetry was looked for, except any that an order of spins or orbitals brings, so the crystal may be unstable against one.", "The hull is built from a list of measured and predicted phases of these elements, in the same method. Most of those were relaxed by a learned potential and then loosely by DFT, which in a few left the potential's cell as it was.", "In our tests the cohesive energies of 22 transition metals missed by 0.4 eV per atom on average, and a compound carries its elements' errors in proportion.", "The states at the Fermi level are averaged over about 0.1 eV.", "A label such as Si1 counts that element's sites, in the structure's order.", "The formation energy is relative to hcp Mg, hcp Ru and diamond Si.", "Our list of phases has no other structure of this formula, so none was compared."], "structure": {"cell": {"a": 4.145, "c": 5.912}, "sites": [["Mg", "1a", 0, 0, 0], ["Ru", "4i", 0, 0.5, 0.263], ["Si", "1b", 0, 0, 0.5], ["Si", "1c", 0.5, 0.5, 0], ["Si", "1d", 0.5, 0.5, 0.5]], "relaxed_in": "r²SCAN", "before_relaxation": {"source": "a calculated one from the Alexandria database", "space_group": "P4/mmm", "cell": {"a": 4.173, "c": 5.986}, "sites": [["Mg", "1a", 0, 0, 0], ["Ru", "4i", 0, 0.5, 0.2632], ["Si", "1b", 0, 0, 0.5], ["Si", "1c", 0.5, 0.5, 0], ["Si", "1d", 0.5, 0.5, 0.5]]}}, "values": {"formation_energy_eV_per_atom": -0.582, "energy_above_hull_meV_per_atom": 0, "cohesive_energy_eV_per_atom": 5.69, "band_gap_eV": 0.0, "states_at_fermi_level_per_eV_per_atom": 0.41, "unenhanced_sommerfeld_coefficient_mJ_per_K2_per_mol_of_atoms": 0.98, "density_g_per_cm3": 8.38, "volume_Å3_per_atom": 12.7, "magnetic_order": "none", "dimensions_of_bonding": 3, "is_polar": false, "nearest_neighbours_Å": {"Ru–Si": 2.5, "Mg–Ru": 2.59}, "neighbours": {"Mg": "8 Ru at 2.59 Å and 6 Si (4 at 2.93 and 2 at 2.96 Å)", "Ru": "6 Si (4 at 2.50 and 2 at 2.59 Å), 2 Mg at 2.59 Å and 6 Ru (1 at 2.80, 4 at 2.93 and 1 at 3.11 Å)", "Si1": "8 Ru at 2.50 Å, 4 Si at 2.93 Å and 2 Mg at 2.96 Å", "Si2": "8 Ru at 2.59 Å, 4 Mg at 2.93 Å and 2 Si at 2.96 Å", "Si3": "8 Ru at 2.50 Å and 6 Si (4 at 2.93 and 2 at 2.96 Å)"}, "lowest_mixture_of_other_formulas": [{"formula": "MgRu6Si5", "space_group": "Immm", "share_of_atoms": 0.9, "formation_energy_eV_per_atom": -0.632, "structure_is_from": "Alexandria"}, {"formula": "Mg3Ru2", "space_group": "P4_132", "share_of_atoms": 0.083, "formation_energy_eV_per_atom": -0.138, "structure_is_from": "the Materials Project"}, {"formula": "Ru", "share_of_atoms": 0.017}], "energy_above_that_mixture_meV_per_atom": -2}, "notes_on_the_results": {"notes": ["The relaxed crystal is itself among the listed phases, one from Alexandria.", "No lower state came from starting with parallel spins."]}, "run_times": {"relaxation_and_ground_state": ["The learned potential PET-MAD, first guess at the structure, which DFT may not use (8 atoms): 10 s on 4 vCPUs (Intel Xeon).", "r²SCAN single point, 5 runs (8 atoms): from 5 s (294 k-points, light settings) to 10 s (864 k-points) on 4 vCPUs (AMD EPYC), summing to 37 s.", "r²SCAN relaxation (8 atoms, 392 k-points, 4 steps): 11 s on 4 vCPUs (AMD EPYC).", "r²SCAN relaxation (8 atoms, 864 k-points, 4 steps): 11 s on 16 vCPUs (AMD EPYC).", "r²SCAN single point with band energies (8 atoms, 490 k-points, bands at 207 k-points): 15 s on 4 vCPUs (AMD EPYC).", "Together these used 7.8 vCPU-minutes."]}}